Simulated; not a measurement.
{"formula": "VPt2Zn", "space_group": "I4/mmm", "property": "magnetic ground state among collinear orders", "method": {"name": "r²SCAN", "program": "dft", "known_error": "On metals of V to Ni other than oxides and halides in our tests, it told rightly whether a magnet has a net moment or is an antiferromagnet in 82 of 96, made strong magnets' net moments 14% too large on average, and gave moments to 13 of 22 that have no magnetic order. Its competing phases and elements may have used any of our builds. Put on one zero, their energies agreed within 0.13 meV per atom in nine of ten, but about one magnetic run in fifty ended in another state."}, "notes": ["The moments are spins alone, and a site's is that within a sphere whose radius is about 0.4 of its atom's shortest bond.", "The values with spin–orbit coupling rest on a further run, with no atom moved and the spins started along c. All the others leave it out.", "Plain r²SCAN's moments in the antiferromagnetic metals that we tested were about right where the measured ones are large, but 1 to 2 μB too high where those are about 2 μB or less. Plain r²SCAN also gives moments, small or large, to many metals that have no magnetic order."], "caution": "Some of these results are doubtful; see the notes after them.", "structure": {"cell": {"a": 3.94, "c": 7.434}, "sites": [["V", "2a", 0, 0, 0], ["Pt", "4d", 0, 0.5, 0.25], ["Zn", "2b", 0, 0, 0.5]], "relaxed_in": "r²SCAN", "starting_structure": "a calculated one from the Alexandria database"}, "values": {"magnetic_order": "antiferromagnetic", "kind_of_order_is_decided_in_this_method": true, "net_moment_μB_per_formula_unit": 0.0, "site_moments_μB": {"V": [1.82, -1.82]}, "with_spin_orbit": {"sizes_of_spin_moments_μB": {"V": 1.8}}, "without_it_on_the_same_k_points": {"sizes_of_spin_moments_μB": {"V": 1.82}}, "list_of_orders": [{"order": "spins opposed in all of the V–V pairs at 3.95 Å, half at 4.64 Å and all at 7.41 Å", "energy_meV_per_magnetic_atom": -13.6}, {"order": "the ground state's order (spins opposed in half of the V–V pairs at 3.95 Å, half at 4.64 Å and all at 7.41 Å)", "energy_meV_per_magnetic_atom": -13.0}, {"order": "spins opposed in half of the V–V pairs at 3.95 Å, 3/4 at 4.64 Å and none at 7.41 Å", "energy_meV_per_magnetic_atom": -1.9}, {"order": "parallel spins", "energy_meV_per_magnetic_atom": 0}]}, "ground_state": {"method": "r²SCAN", "program": "dft", "energy_above_hull_meV_per_atom": 53}, "notes_on_the_results": {"notes": ["By their coarse meshes of k-points, the list's energies can be several meV off.", "The crystal lies 53 meV per atom above another structure of this formula, one from Alexandria in space group P4/mmm.", "Spins are opposed in half of the V–V pairs at 3.94 Å and in half at 4.65 Å. The spins form alternating (101) layers, 3.5 Å apart.", "This is the lowest state found from seven collinear starts. The list's distances and energies, per V, are from rougher runs with fewer k-points, on the structure relaxed from parallel spins. With the two compared states relaxed and with the full k-points, this state lies 18.1 meV per V below parallel spins. The order that is lowest in the list has no final run to set against this one, so the pattern of the opposed spins is in doubt. The list leaves out further states, from +2.2 up.", "By our own fit to the orders' energies, the couplings compete. So a non-collinear order, which this search leaves out, may be lower."]}}